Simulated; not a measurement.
{"material": "amorphous Si₈₁B₁₂Sr₇ oxide", "family": "silicate glasses and oxynitrides", "design": {"base": "Si", "second": "Sr", "second_percent": 7, "third": "B", "third_percent": 12, "fourth": null, "fourth_percent": 0, "nitrogen": 0}, "nominal_atomic_percent": {"B": 4.18, "O": 65.16, "Si": 28.22, "Sr": 2.44}, "method": "The learned potential PET-MAD-S 1.6 cooled 6 melts of about 99 atoms (starting temperature 4300 to 4500 K) at 120 K/ps, with its pressure corrected to DFT's, to 45% of their starting temperature, and then to 300 K in a few ps. r²SCAN+rVV10 then relaxed each glass's atoms and volume at 0 K. Springs kept the hot anions from pairing. So fast a quench leaves more disorder than a real glass has, and the composition may really crystallise or unmix. VASP then calculated the cells in r²SCAN+rVV10 at one k-point, without spin. A cell counts as relaxed if no force is over 0.15 eV/Å. A learned potential proposes how the ions follow a strain or a field, and directions in which it slides are pinned. That can leave one cell's modulus a fifth too high. The moduli are Voigt's averages, an upper bound. Neighbours are counted within 1.32 times the cation's usual distance to its three nearest anions, and their means are over the cations. The mean bond length averages each kind of bond's median. The formation energy is from the elements' crystals and molecules, whose runs had their own cutoff and k-meshes, with no correction. The electrons' responses are plain r²SCAN's. The spectrum is of independent electrons on a finer mesh, with the empty bands raised by HSE06's shift. Tauc's line is fitted where α is 30,000 to 200,000 per cm, and no gap is given where it ends well below the cells' lowest transitions. The index is at 633 nm, from ε∞ in a finite field, with that spectrum's dispersion.", "check_against_measurements": {"summary": "Against measurements on dense films and bulk glasses of oxides and oxynitrides, this method's mean error, and its root-mean-square error in a change, were: density 1% low and 5% (45 cases); Young's modulus 18% low and 21% (29 cases); index 1% high and 3% (34 cases); dielectric constant κ 3% low and 37% (76 cases); Tauc gap 13% low and 23% (31 cases, and 1 with no value). Over amorphous materials of all sorts, they were 1% high and 2% for 50 bond lengths, and 1% high and 13% for 53 coordination numbers. No formation energy or thermal conductivity was compared.", "properties": {"density": {"bar": "met", "least_change_taken_as_resolved": "12%"}, "Young's modulus": {"bar": "missed, with an error in a change of 21% (23% among films), against a bar of 11% and 64% for predicting no change", "least_change_taken_as_resolved": "26%"}, "refractive index": {"bar": "missed, with an error in a change of 4.1% among films, against a bar of 3.5% and 19% for predicting no change", "least_change_taken_as_resolved": "7%"}, "dielectric constant κ": {"bar": "missed, with an error in a change of 37% (45% among films), against a bar of 15% and 90% for predicting no change", "least_change_taken_as_resolved": "45%"}, "Tauc gap": {"bar": "missed, with an error in a change of 23%, against a bar of 9% and 39% for predicting no change", "least_change_taken_as_resolved": "26%"}, "mean bond length": {"bar": "missed, with an error in a change of 2.7% among films, against a bar of 2% and 22% for predicting no change", "least_change_taken_as_resolved": "4%"}, "mean coordination number": {"bar": "missed, with an error in a change of 13% (15% among films), against a bar of 10% and 69% for predicting no change", "least_change_taken_as_resolved": "17%"}}}, "caution": "Some of these results are doubtful; see the notes after them.", "density_g_per_cm3": {"mean": 2.256, "standard_error": 0.048, "cells": 6}, "youngs_modulus_gpa": {"mean": 50.993, "standard_error": 1.205, "cells": 6}, "refractive_index": {"mean": 1.462, "standard_error": 0.01, "cells": 4}, "static_dielectric_constant": {"mean": 4.195, "standard_error": 0.193, "cells": 4}, "tauc_gap_ev": {"mean": 7.261, "standard_error": 0.185, "cells": 4}, "mean_coordination": {"mean": 4.014, "standard_error": 0.019, "cells": 6}, "mean_bond_length_angstrom": {"mean": 1.706, "standard_error": 0.012, "cells": 6}, "formation_energy_ev_per_atom": {"mean": -2.928, "standard_error": 0.005, "cells": 6}, "reuss_lower_bound_on_youngs_modulus_gpa": 42.436, "neighbours": {"B": {"O": {"number": 2.958, "median_distance_angstrom": 1.371}}, "O": {"B": {"number": 0.183, "median_distance_angstrom": 1.371}, "Si": {"number": 1.736, "median_distance_angstrom": 1.621}, "Sr": {"number": 0.227, "median_distance_angstrom": 2.629}}, "Si": {"O": {"number": 4.0, "median_distance_angstrom": 1.621}}, "Sr": {"O": {"number": 5.867, "median_distance_angstrom": 2.629}}}, "spectrum": {"note": "Near and below the gap it includes the defect states that so fast a quench leaves.", "photon_energy_ev": [6.3, 6.8, 7.3, 7.8, 8.3, 8.8, 9.3, 9.8, 10.3], "epsilon_2": [0.014, 0.026, 0.047, 0.094, 0.192, 0.358, 0.61, 0.92, 1.269]}, "notes_on_the_results": {"known_limit": "Over the 6 cells of amorphous Si₈₁B₁₂Sr₇ oxide, 3 of the 24 B atoms have only two neighbours. The learned potential's fast quench often leaves such atoms, so boron's coordination here, and the properties that depend on it, needn't be a real glass's.", "remarks": ["HSE06's highest filled and lowest empty levels at Γ, which may be a defect's, lie 5.90, 5.87, 5.73, 5.37 eV apart in the cells. It puts the six levels on each side of the gap 1.03 eV further apart, on average, than r²SCAN does.", "Tauc's line is fitted to the cells' mean r²SCAN spectrum of independent electrons, raised by that much, where α is 30,000 to 200,000 cm⁻¹. α first reaches 10,000 cm⁻¹ at 7.20 eV and 100,000 cm⁻¹ at 8.90 eV.", "The cells' own indices are 1.435, 1.481, 1.458, 1.473, and those cells' mean density is 2.242 g/cm³."]}, "run_times": ["melt and quench on the learned potential PET-MAD-S 1.6 (with VASP's single points, to correct its pressure), 6 runs (98 to 100 atoms): 5,409 to 9,269 s each on 4 vCPUs (AMD EPYC).", "r²SCAN+rVV10 relaxation in VASP, 6 runs (98 to 100 atoms): 276 to 1,962 s each on 16 vCPUs (AMD EPYC).", "r²SCAN response to a field in VASP, 4 runs (98 to 100 atoms): 1,463 to 2,088 s each on 16 vCPUs (AMD EPYC, Intel Xeon).", "r²SCAN+rVV10 force constants in VASP, 4 runs (98 to 100 atoms): 593 to 940 s each on 16 vCPUs (AMD EPYC, Intel Xeon).", "r²SCAN+rVV10 elastic constants in VASP, 6 runs (98 to 100 atoms): 924 to 1,415 s each on 16 vCPUs (AMD EPYC, Intel Xeon).", "HSE06 levels in VASP, 4 runs (98 to 100 atoms): 175 to 323 s each on 16 vCPUs (AMD EPYC, Intel Xeon).", "r²SCAN optical spectrum in VASP, 4 runs (98 to 100 atoms): 463 to 688 s each on 16 vCPUs (AMD EPYC, Intel Xeon).", "r²SCAN response to a field in VASP (again, by damped steps, as the Born charges had missed their sum rule), 2 runs (98 to 100 atoms): 1,934 to 2,352 s each on 16 vCPUs (AMD EPYC)."]}